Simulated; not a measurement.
{"formula": "CrTiF6", "space_group": "C2/m", "property": "electric field gradients and quadrupole couplings", "method": {"name": "r²SCAN+U (U = 1 eV on Cr and 1.4 eV on Ti)", "program": "dft", "known_error": "In our tests on 74 crystals, none a known magnet or with a U, 83 quadrupole couplings lay typically 10% from the measured ones, but small ones can be far off, and in four salts with nearly degenerate d orbitals Fe's Mössbauer splittings were mostly 1.6 to 3 times too large."}, "notes": ["The gradients are for atoms at rest. Vzz is the tensor's principal value of largest size. A coupling is the size of eQVzz/h, for the isotope's tabulated quadrupole moment Q (Stone, IAEA, INDC(NDS)-0833, 2021). A site's number counts its element's sites in the structure's order.", "The gradients are those of the magnetic state, whose order, uneven filling of the orbitals or slight distortion can give a site a gradient or an asymmetry that the structure's symmetry forbids. Where it makes a site's atoms differ, the largest is given. An NQR line leaves out the hyperfine field of that order, which would split it.", "The remaining notes are on the crystal's structure and ground state.", "In our tests on five chlorides and bromides, the gap in r²SCAN with a U was up to 1.5 eV too narrow. We have tested no fluoride, whose gap may be several eV too narrow.", "r²SCAN+U can choose the wrong magnetic order, or give one to a crystal that really has none."], "caution": "The crystal's structure or ground state is in some doubt; see the notes after the results.", "structure": {"cell": {"a": 9.042, "b": 5.544, "c": 5.129, "beta": 125}, "sites": [["Cr", "2a", 0, 0, 0], ["Ti", "2d", 0, 0.5, 0.5], ["F", "4i", 0.2446, 0, 0.3665], ["F", "8j", 0.0582, 0.2441, 0.8089]], "relaxed_in": "r²SCAN+U (U = 1 eV on Cr and 1.4 eV on Ti)", "starting_structure": "a calculated one from the Alexandria database"}, "values": {"sites": {"Cr": {"Vzz_1e21_V_per_m2": -1.0, "asymmetry": 0.12, "isotope": "53Cr", "quadrupole_coupling_size_MHz": 3.64, "highest_NQR_line_MHz": 1.82}, "Ti": {"Vzz_1e21_V_per_m2": 8.74, "asymmetry": 0.13, "Vzz_axis": "along b", "isotope": "49Ti", "quadrupole_coupling_size_MHz": 52.2, "highest_NQR_line_MHz": 11.2}, "F1": {"Vzz_1e21_V_per_m2": 10.4, "asymmetry": 0.08}, "F2": {"Vzz_1e21_V_per_m2": 11.0, "asymmetry": 0.03}}}, "ground_state": {"method": "r²SCAN+U", "program": "dft", "energy_above_hull_meV_per_atom": 3, "magnetic_order": "ferromagnetic", "kind_of_order_is_decided_in_this_method": false}, "notes_on_the_results": {"notes": ["The remaining notes are on the crystal's structure and ground state.", "Started from a learned potential's guess instead, DFT relaxes the crystal into another form, with space group P-1 and 12.51 Å³ per atom, which is 5 meV per atom lower, and which the energy above the hull doesn't count.", "The electrons with a U may settle in several states, and this is the lowest that a search found in this cell."]}, "run_times": {"this_property": ["r²SCAN+U single point with electric field gradients (8 atoms, 384 k-points, spin-polarised): 14 s on 16 vCPUs (AMD EPYC)."]}}